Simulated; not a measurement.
{"material": "amorphous Al₀.₆La₀.₄O₁.₅ on monolayer MoS₂", "family": "amorphous insulators on monolayer channels", "design": {"channel": "MoS2", "host": "Al", "guest": "La", "share": 0.4, "nitrogen": 0}, "what": "one periodic stack of amorphous Al₀.₆La₀.₄O₁.₅ and monolayer MoS₂, with two interfaces", "formula": "Al29La19Mo12H8O76S24", "method": "A stack is periodic, with one perfect trigonal prismatic sheet of 12 formula units between the two faces of a film of the insulator. The film was melted and quenched alone by the learned potential PET-MAD, with every mass set to 25 u, and four hydrogens on each face, which extra anions balance (two H₂O in an oxide). Restraints kept it within 21 Å, the anions apart, and each hydrogen on an anion near its face. That potential, with D3's dispersion, laid the sheet on the film and set the stack's height. Then r²SCAN+rVV10 relaxed its atoms for up to about eight steps at Γ, and r²SCAN at one other k-point lined up the sheet and the film's middle by the potentials at their atoms. The insulator's edges are medians over 6 cells of the glass alone, which PET-MAD quenched and r²SCAN relaxed. They are from PBE0 with 1/ε∞ of exact exchange, in one snapshot of PET-MAD's zero-point and 300 K vibrations. The sheet is cut from the 2H crystal, as r²SCAN+rVV10 relaxes that. Its edges are the free sheet's in HSE06, each moved as spin–orbit coupling moves r²SCAN's. The code is our DFT code, but for the crystal, the spin–orbit shifts and the glass's ε∞, which are VASP's.", "check_against_measurements": {"summary": "This method failed its check, against 20 barriers for holes by photoemission on MoS₂ and WS₂ of one or more layers. A change of insulator was 1.31 eV off (root mean square), where 0.5 was allowed and predicting no change gives 1.28. The values were 1.0 eV off, and the worst, one each of TiO₂ and ZnO, 2.5 eV. Three changes of channel on silica were 0.95 eV off, against 0.57. Six conduction edges by internal photoemission were from 0.4 eV too low to 1.4 eV too high. These figures are from before hydrogen was tethered to the anions in the melt. The channel's gap, which the barrier for electrons subtracts, is unchecked, as are the density, the permittivity and the bonds.", "properties": {}}, "caveats": ["The barriers rest on the dipoles of the film's faces, which the potential and the assumed amount of hydrogen set, and the standard errors leave that out. The potential feels no long-range field, and nothing keeps a film unpolarised. So a stack's barriers are for the film's middle, between faces whose own can differ by 2 eV. An insulator that is grown on a sheet may meet it quite differently, and its screening of the sheet's gap isn't included.", "A stack has a gap if r²SCAN gives it over 0.3 eV at its one k-point. The others are averaged in, and the mean is unsound if they are the majority.", "By our own rule, a cell is partly crystallised if its cations' strongest Bragg peak is over half a perfect crystal's. Glassy ones have 0.15 to 0.4 of it, and some lie between.", "The hybrid's gaps of these glasses can miss those of real films by about 2 eV either way. Silica's is 9.9 eV against a measured 8.9 (Afanas'ev and Stesmans, 2000).", "The quick quench leaves defects in some films, such as molecules of water, or silicon with under four anions."], "against_photoemission": "This very pair wasn't compared. In the check's Al₂O₃ on monolayer MoS₂, the insulator's conduction edge over the channel's valence edge is 0.31 eV above one group's measured value, and the barrier for holes is 0.61 eV below one group's measured value. In the check's Al₂O₃ on multilayer MoS₂, the barrier for holes is within 0.1 eV of the median of 2 series of measurements (whose values span 0.0 eV). In the check's Al₀.₇₁Hf₀.₂₉O₁.₆₅ on multilayer MoS₂, the barrier for holes is 0.25 eV below one group's measured value. This design may miss by another amount.", "this_stack": {"electron_barrier_ev": 2.623, "hole_barrier_ev": 1.615, "r2scan_gap_at_one_k_point_ev": 1.765}, "mean_of_all_stacks": {"electron_barrier_ev": 3.231, "hole_barrier_ev": 1.006, "percent_with_a_gap": 100.0}, "partly_crystallised": false, "strongest_bragg_peak_of_the_cations": 0.24, "closest_pair_across_without_hydrogen": {"atoms": "S–O", "angstrom": 2.89}, "hydrogens_on_no_anion": 0, "oxygens_with_two_or_more_hydrogens": 0, "quench_ps": 14.4, "structure_from_learned_potential": {"lattice_angstrom": [[11.0, 0.0, 0.0], [-5.5, 9.526, 0.0], [0.0, 0.0, 25.305]], "sites_fractional": [["Mo", 0.1686, 0.6949, 0.052], ["S", 0.8336, 0.3641, 0.9889], ["S", 0.8368, 0.3632, 0.1118], ["Mo", 0.3371, 0.0306, 0.053], ["S", 0.0026, 0.6955, 0.9909], ["S", 0.0025, 0.695, 0.1139], ["Mo", 0.1701, 0.1993, 0.051], ["S", 0.8367, 0.8612, 0.9903], ["S", 0.8355, 0.8637, 0.113], ["Mo", 0.336, 0.5298, 0.0505], ["S", 0.0027, 0.1961, 0.9881], ["S", 0.0012, 0.2008, 0.1092], ["Mo", 0.5041, 0.8621, 0.0523], ["S", 0.1709, 0.5326, 0.9887], ["S", 0.1683, 0.5277, 0.1121], ["Mo", 0.502, 0.3634, 0.0517], ["S", 0.1704, 0.0304, 0.9925], ["S", 0.1688, 0.0316, 0.1136], ["Mo", 0.669, 0.6952, 0.0517], ["S", 0.3369, 0.364, 0.9893], ["S", 0.3351, 0.3653, 0.1125], ["Mo", 0.8363, 0.0295, 0.0507], ["S", 0.5042, 0.6972, 0.9899], ["S", 0.5019, 0.6941, 0.1129], ["Mo", 0.6698, 0.1973, 0.0513], ["S", 0.3368, 0.8635, 0.992], ["S", 0.3365, 0.862, 0.1136], ["Mo", 0.8353, 0.5288, 0.0517], ["S", 0.5012, 0.1955, 0.9906], ["S", 0.5038, 0.1979, 0.1136], ["Mo", 0.0023, 0.8616, 0.0525], ["S", 0.6694, 0.5297, 0.9902], ["S", 0.6687, 0.5292, 0.1132], ["Mo", 0.0018, 0.3653, 0.0489], ["S", 0.6696, 0.0289, 0.9909], ["S", 0.6715, 0.0312, 0.1132], ["O", 0.4089, 0.8984, 0.7812], ["O", 0.1637, 0.1371, 0.6327], ["O", 0.8414, 0.6518, 0.617], ["O", 0.5576, 0.3747, 0.3789], ["O", 0.6672, 0.192, 0.332], ["O", 0.837, 0.1397, 0.6425], ["O", 0.9292, 0.5421, 0.5331], ["Al", 0.0657, 0.9146, 0.8318], ["Al", 0.7429, 0.7723, 0.7767], ["O", 0.0772, 0.3786, 0.785], ["La", 0.5814, 0.1579, 0.6433], ["O", 0.2212, 0.8702, 0.3787], ["O", 0.1602, 0.3982, 0.6327], ["O", 0.296, 0.702, 0.4425], ["La", 0.7148, 0.128, 0.4125], ["O", 0.9241, 0.8017, 0.5169], ["Al", 0.0526, 0.66, 0.7783], ["Al", 0.2668, 0.328, 0.6477], ["O", 0.7994, 0.3235, 0.5827], ["O", 0.5326, 0.0081, 0.88], ["O", 0.9409, 0.0629, 0.4552], ["Al", 0.8703, 0.5044, 0.6093], ["O", 0.1144, 0.871, 0.2759], ["O", 0.0957, 0.3805, 0.2841], ["La", 0.4265, 0.9151, 0.5183], ["O", 0.0209, 0.0766, 0.3141], ["O", 0.8442, 0.5521, 0.3347], ["O", 0.4898, 0.1836, 0.7213], ["La", 0.8681, 0.1885, 0.273], ["Al", 0.1653, 0.7017, 0.4036], ["La", 0.5463, 0.7873, 0.6245], ["Al", 0.7856, 0.0496, 0.7099], ["O", 0.8072, 0.1956, 0.7466], ["Al", 0.589, 0.552, 0.386], ["Al", 0.9788, 0.0925, 0.381], ["Al", 0.5518, 0.2579, 0.323], ["O", 0.9734, 0.0886, 0.7064], ["O", 0.0411, 0.1516, 0.2192], ["O", 0.8782, 0.8967, 0.6258], ["Al", 0.0588, 0.1635, 0.5053], ["La", 0.9483, 0.1435, 0.8116], ["Al", 0.565, 0.3142, 0.447], ["Al", 0.7223, 0.5557, 0.2884], ["O", 0.3723, 0.1194, 0.3222], ["O", 0.4488, 0.6917, 0.7095], ["O", 0.8526, 0.2684, 0.8525], ["La", 0.4897, 0.4934, 0.5242], ["La", 0.9851, 0.388, 0.6981], ["O", 0.9608, 0.1412, 0.5634], ["La", 0.662, 0.4556, 0.7417], ["O", 0.5085, 0.7987, 0.3505], ["O", 0.6609, 0.7207, 0.554], ["La", 0.2325, 0.0801, 0.7268], ["O", 0.8739, 0.3904, 0.2347], ["O", 0.1907, 0.8291, 0.5093], ["O", 0.3972, 0.0899, 0.583], ["Al", 0.105, 0.4122, 0.3517], ["La", 0.3178, 0.7853, 0.8678], ["O", 0.1742, 0.3477, 0.4888], ["O", 0.6254, 0.006, 0.5763], ["O", 0.7465, 0.9223, 0.2674], ["O", 0.056, 0.5871, 0.6253], ["O", 0.6265, 0.3839, 0.5142], ["O", 0.8713, 0.8307, 0.8359], ["O", 0.6033, 0.6055, 0.7887], ["Al", 0.7831, 0.3675, 0.5108], ["O", 0.2642, 0.4297, 0.3742], ["Al", 0.2701, 0.9353, 0.3122], ["O", 0.8159, 0.7247, 0.7241], ["Al", 0.2583, 0.3345, 0.4291], ["O", 0.9558, 0.2463, 0.3737], ["Al", 0.0131, 0.7119, 0.5022], ["O", 0.1439, 0.6409, 0.7251], ["Al", 0.9758, 0.0896, 0.6335], ["La", 0.9429, 0.9041, 0.2412], ["O", 0.5083, 0.6157, 0.4312], ["La", 0.2412, 0.2574, 0.2874], ["O", 0.6461, 0.6482, 0.3255], ["Al", 0.9173, 0.7872, 0.6688], ["O", 0.377, 0.3434, 0.5934], ["O", 0.0954, 0.85, 0.6712], ["La", 0.0387, 0.6209, 0.2709], ["O", 0.7931, 0.9388, 0.3753], ["O", 0.3731, 0.6312, 0.8501], ["La", 0.7596, 0.8306, 0.4601], ["Al", 0.8294, 0.7701, 0.5739], ["O", 0.1628, 0.163, 0.4022], ["Al", 0.2822, 0.1532, 0.5783], ["O", 0.3256, 0.3315, 0.7115], ["La", 0.1539, 0.5101, 0.5538], ["O", 0.3127, 0.8136, 0.2845], ["O", 0.8887, 0.4937, 0.7751], ["O", 0.327, 0.237, 0.2114], ["O", 0.5662, 0.3184, 0.8197], ["Al", 0.8022, 0.1558, 0.5684], ["Al", 0.4564, 0.7417, 0.4148], ["Al", 0.6684, 0.8289, 0.3246], ["O", 0.3466, 0.8414, 0.6593], ["O", 0.8445, 0.6597, 0.2413], ["O", 0.4015, 0.3235, 0.4573], ["Al", 0.8432, 0.5438, 0.403], ["O", 0.377, 0.6737, 0.5601], ["O", 0.7641, 0.3787, 0.4369], ["O", 0.752, 0.9336, 0.7679], ["O", 0.0959, 0.8335, 0.78], ["La", 0.2556, 0.0412, 0.4409], ["O", 0.7416, 0.6181, 0.426], ["O", 0.6021, 0.9714, 0.6923], ["O", 0.5752, 0.889, 0.4563], ["O", 0.1804, 0.1089, 0.5213], ["Al", 0.1646, 0.7366, 0.6663], ["Al", 0.4338, 0.8427, 0.7203], ["Al", 0.9682, 0.428, 0.8238], ["O", 0.0866, 0.6059, 0.8402], ["O", 0.4978, 0.128, 0.4499], ["O", 0.0962, 0.5648, 0.3584], ["O", 0.7979, 0.2119, 0.5008], ["La", 0.3557, 0.5258, 0.7774], ["O", 0.5886, 0.3855, 0.2745], ["O", 0.004, 0.6585, 0.4359], ["O", 0.1439, 0.8887, 0.8866], ["La", 0.6044, 0.1283, 0.801], ["O", 0.1276, 0.0844, 0.8088], ["O", 0.7804, 0.4169, 0.6701], ["H", 0.0842, 0.2007, 0.187], ["H", 0.7862, 0.3854, 0.2247], ["H", 0.3846, 0.801, 0.3021], ["H", 0.4275, 0.2784, 0.2142], ["H", 0.5865, 0.3665, 0.8532], ["H", 0.587, 0.0493, 0.9115], ["H", 0.8282, 0.7806, 0.8681], ["H", 0.1634, 0.9481, 0.9172]]}, "structure_after_r2scan": {"lattice_angstrom": [[11.0, 0.0, 0.0], [-5.5, 9.526, 0.0], [0.0, 0.0, 25.305]], "sites_fractional": [["Mo", 0.174, 0.7665, 0.0551], ["S", 0.8394, 0.4332, 0.9924], ["S", 0.8411, 0.434, 0.1162], ["Mo", 0.3418, 0.0997, 0.0547], ["S", 0.0059, 0.7645, 0.9936], ["S", 0.0069, 0.7658, 0.117], ["Mo", 0.1748, 0.2669, 0.0546], ["S", 0.8412, 0.9328, 0.9929], ["S", 0.8403, 0.9316, 0.1162], ["Mo", 0.3408, 0.5991, 0.0542], ["S", 0.0075, 0.2661, 0.9926], ["S", 0.0075, 0.2696, 0.1154], ["Mo", 0.5081, 0.9324, 0.0554], ["S", 0.1746, 0.601, 0.9925], ["S", 0.1734, 0.5987, 0.1162], ["Mo", 0.5065, 0.4323, 0.0548], ["S", 0.1748, 0.0998, 0.9929], ["S", 0.176, 0.0996, 0.116], ["Mo", 0.6733, 0.7653, 0.0543], ["S", 0.3408, 0.4327, 0.9926], ["S", 0.3405, 0.4331, 0.1166], ["Mo", 0.8419, 0.1, 0.0549], ["S", 0.5071, 0.7665, 0.9927], ["S", 0.5071, 0.7646, 0.1166], ["Mo", 0.6746, 0.267, 0.0548], ["S", 0.3422, 0.932, 0.9937], ["S", 0.3411, 0.9329, 0.117], ["Mo", 0.8395, 0.599, 0.0549], ["S", 0.5079, 0.2664, 0.9929], ["S", 0.5076, 0.2663, 0.1166], ["Mo", 0.008, 0.9327, 0.0545], ["S", 0.6734, 0.5988, 0.9928], ["S", 0.6728, 0.599, 0.1167], ["Mo", 0.0067, 0.4338, 0.0537], ["S", 0.6754, 0.1001, 0.9942], ["S", 0.6754, 0.1003, 0.1171], ["O", 0.4064, 0.8655, 0.7828], ["O", 0.1611, 0.1176, 0.6321], ["O", 0.84, 0.6325, 0.6163], ["O", 0.5533, 0.3526, 0.3758], ["O", 0.6635, 0.1707, 0.3301], ["O", 0.8328, 0.1199, 0.6422], ["O", 0.9279, 0.5223, 0.5318], ["Al", 0.0729, 0.9007, 0.8322], ["Al", 0.747, 0.7555, 0.7766], ["O", 0.0837, 0.3647, 0.7839], ["La", 0.5789, 0.1358, 0.6438], ["O", 0.2146, 0.8493, 0.3751], ["O", 0.1523, 0.3728, 0.6321], ["O", 0.2893, 0.6814, 0.4405], ["La", 0.7104, 0.1062, 0.4121], ["O", 0.9185, 0.7795, 0.5153], ["Al", 0.0612, 0.6452, 0.7786], ["Al", 0.2632, 0.308, 0.6473], ["O", 0.7957, 0.3045, 0.5822], ["O", 0.5446, 0.9826, 0.8815], ["O", 0.9365, 0.0398, 0.4537], ["Al", 0.8678, 0.4846, 0.609], ["O", 0.112, 0.8538, 0.271], ["O", 0.0904, 0.3556, 0.2823], ["La", 0.4223, 0.8941, 0.5183], ["O", 0.0112, 0.0513, 0.3125], ["O", 0.8414, 0.5349, 0.3333], ["O", 0.4862, 0.1591, 0.7234], ["La", 0.8586, 0.1654, 0.2736], ["Al", 0.1599, 0.6814, 0.4011], ["La", 0.5438, 0.7671, 0.6233], ["Al", 0.7848, 0.0309, 0.7095], ["O", 0.8063, 0.1775, 0.7464], ["Al", 0.5811, 0.5289, 0.3844], ["Al", 0.9726, 0.0692, 0.3799], ["Al", 0.5488, 0.2371, 0.3199], ["O", 0.9729, 0.0726, 0.7059], ["O", 0.0297, 0.127, 0.2143], ["O", 0.8762, 0.8775, 0.6252], ["Al", 0.0537, 0.1413, 0.5042], ["La", 0.9537, 0.1264, 0.8091], ["Al", 0.5617, 0.2939, 0.4448], ["Al", 0.7183, 0.5363, 0.287], ["O", 0.3687, 0.0996, 0.3162], ["O", 0.4484, 0.6694, 0.7077], ["O", 0.8648, 0.2514, 0.8537], ["La", 0.487, 0.472, 0.5225], ["La", 0.9849, 0.371, 0.698], ["O", 0.9573, 0.122, 0.5625], ["La", 0.6678, 0.436, 0.744], ["O", 0.5008, 0.7772, 0.3491], ["O", 0.6573, 0.6992, 0.5535], ["La", 0.2328, 0.0612, 0.7253], ["O", 0.862, 0.3654, 0.234], ["O", 0.1871, 0.8132, 0.5067], ["O", 0.3947, 0.071, 0.5837], ["Al", 0.1011, 0.3908, 0.3498], ["La", 0.3245, 0.7647, 0.8703], ["O", 0.1681, 0.3246, 0.486], ["O", 0.6222, 0.986, 0.5762], ["O", 0.7361, 0.8989, 0.2657], ["O", 0.0538, 0.5675, 0.6251], ["O", 0.6223, 0.3624, 0.5123], ["O", 0.8781, 0.8164, 0.8359], ["O", 0.6072, 0.5885, 0.7892], ["Al", 0.78, 0.3476, 0.5098], ["O", 0.2603, 0.4048, 0.3707], ["Al", 0.2656, 0.9144, 0.3087], ["O", 0.8189, 0.7071, 0.7241], ["Al", 0.2537, 0.3119, 0.4268], ["O", 0.9527, 0.225, 0.3723], ["Al", 0.0101, 0.6921, 0.5006], ["O", 0.1501, 0.6262, 0.7246], ["Al", 0.9734, 0.0716, 0.6328], ["La", 0.9334, 0.8823, 0.24], ["O", 0.502, 0.5946, 0.4294], ["La", 0.2312, 0.2331, 0.2869], ["O", 0.6411, 0.6273, 0.324], ["Al", 0.9168, 0.768, 0.6678], ["O", 0.3733, 0.3245, 0.5928], ["O", 0.095, 0.8307, 0.6706], ["La", 0.032, 0.5992, 0.2693], ["O", 0.7858, 0.919, 0.3738], ["O", 0.3693, 0.604, 0.8533], ["La", 0.7525, 0.8072, 0.459], ["Al", 0.8268, 0.7502, 0.5732], ["O", 0.1581, 0.1402, 0.3996], ["Al", 0.279, 0.1333, 0.5777], ["O", 0.3238, 0.3145, 0.7112], ["La", 0.1476, 0.4844, 0.5529], ["O", 0.307, 0.7909, 0.2814], ["O", 0.8974, 0.4784, 0.7752], ["O", 0.338, 0.2736, 0.2076], ["O", 0.5878, 0.2988, 0.8227], ["Al", 0.7988, 0.137, 0.568], ["Al", 0.4502, 0.7212, 0.4136], ["Al", 0.6602, 0.807, 0.3234], ["O", 0.3475, 0.8236, 0.6587], ["O", 0.8398, 0.6392, 0.2393], ["O", 0.3988, 0.3043, 0.4544], ["Al", 0.8379, 0.5234, 0.4018], ["O", 0.3708, 0.653, 0.5593], ["O", 0.7605, 0.3582, 0.4355], ["O", 0.7535, 0.9158, 0.7679], ["O", 0.1017, 0.8178, 0.781], ["La", 0.2513, 0.0189, 0.4395], ["O", 0.7327, 0.5932, 0.4249], ["O", 0.5996, 0.9515, 0.6944], ["O", 0.5698, 0.8671, 0.4553], ["O", 0.1778, 0.09, 0.5204], ["Al", 0.1651, 0.7182, 0.6652], ["Al", 0.4296, 0.8176, 0.7198], ["Al", 0.9748, 0.4115, 0.8243], ["O", 0.092, 0.5905, 0.8413], ["O", 0.4932, 0.1075, 0.4479], ["O", 0.0928, 0.5436, 0.356], ["O", 0.7945, 0.1922, 0.5002], ["La", 0.3589, 0.5067, 0.7772], ["O", 0.5903, 0.3652, 0.271], ["O", 0.9993, 0.6391, 0.4339], ["O", 0.1591, 0.8892, 0.8882], ["La", 0.6027, 0.0976, 0.799], ["O", 0.1347, 0.0702, 0.8088], ["O", 0.7787, 0.3979, 0.6704], ["H", 0.0836, 0.1978, 0.1884], ["H", 0.7711, 0.3589, 0.2302], ["H", 0.3768, 0.777, 0.3003], ["H", 0.4373, 0.3129, 0.2159], ["H", 0.6137, 0.3432, 0.8568], ["H", 0.6105, 0.0359, 0.909], ["H", 0.8332, 0.7653, 0.8677], ["H", 0.196, 0.9674, 0.9122]]}, "definitions": "The barrier for holes is the channel's valence edge less the insulator's, and that for electrons is the insulator's conduction edge less the channel's. By our own rule, the glass's valence edge passes over one filled level for every 20 anions, which in oxides usually puts it 0.2 to 0.7 eV under the highest, and with nitrogen can put it further. Its conduction edge passes over up to as many empty levels that are spread over fewer than ten atoms.", "run_times": ["r²SCAN and HSE06 on the channel in our DFT code, 2 runs (3 to 12 atoms): 8 to 30 s each on 16 vCPUs (AMD EPYC, Intel Xeon).", "melt, quench and vibrations of the glass with PET-MAD, 6 runs (105 atoms): 1,071 to 1,302 s each on 4 vCPUs (Intel Xeon).", "r²SCAN relaxation of the glass in our DFT code, 6 runs (105 atoms): 210 to 512 s each on 16 vCPUs (AMD EPYC, Intel Xeon).", "levels of the glass in our DFT code, once with HSE06 and twice with dielectric-dependent PBE0, 6 runs (105 atoms): 208 to 375 s each on 16 vCPUs (AMD EPYC).", "melt and quench of the film with PET-MAD, 16 runs (132 atoms): 715 to 2,757 s each on 4 vCPUs (AMD EPYC, Intel Xeon).", "relaxation of the sheet on the film with PET-MAD and D3, 16 runs (168 atoms): 293 to 1,116 s each on 4 vCPUs (AMD EPYC, Intel Xeon).", "r²SCAN+rVV10 relaxation of the stack in our DFT code, 16 runs (168 atoms): 71 to 252 s each on 16 vCPUs (AMD EPYC, Intel Xeon)."]}